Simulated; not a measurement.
{"formula": "DyNiSb2", "space_group": "P4/nmm", "property": "phonon spectrum", "method": {"name": "harmonic phonons by finite displacements in r²SCAN", "program": "Our DFT code for the forces and phonopy 4.13 for the interpolation, with our own scripts for the force constants and sums", "known_error": "In our tests of r²SCAN, 11 of 136 crystals with a measured structure had an imaginary mode, and in 7 crystals whose lowest mode was at 20i to 73i cm⁻¹, VASP's lay within 9 cm⁻¹ of it."}, "notes": ["The force constants are from frozen waves at 7 distinct wavevectors, on a superlattice that is at least 12 Å across.", "The electrons are smeared by 0.15 eV, which weakens any anomaly that comes from the Fermi surface.", "The zone's boundary is listed only where a wave doubles the cell.", "In a metal an imaginary mode can depend on the functional: in our test on a compound without moments, one of about 70i cm⁻¹ in r²SCAN was a real 75 in PBEsol.", "The k-points can move a metal's low modes far: in our tests a denser mesh raised one by half in one metal, and made a large imaginary one real in another.", "The dispersion's lines are in the reciprocal axes of the conventional cell, and run from Γ up to the wave that doubles the primitive cell. A point with * is interpolated, which is least sure for the lowest branches, and can make a real mode imaginary. A mode with * that lies below the lowest calculated one may be the interpolation's own error.", "A negative frequency is an imaginary one.", "Wavevectors q are in the reciprocal axes of the conventional cell.", "Our tests of these vibrations against measurement had no crystal with a partly filled 4f shell in the core.", "The values leave out spin–orbit coupling.", "The remaining notes are on the crystal's structure and ground state.", "Dy is calculated as trivalent, with its 4f electrons held in the core, so their moment and levels are left out. Its PAW file is pslibrary's, regenerated with an added f projector that was set by agreement with VASP.", "The ground state's values with spin–orbit coupling are our DFT code's without it, plus the changes that VASP finds in r²SCAN, since our DFT code can't add it with our PAW files that hold 4f electrons in the core."], "caution": "Some of these results are doubtful; see the notes after them.", "values": {"has_imaginary_modes": true, "most_imaginary_frequency_cm-1": -42, "most_imaginary_at": "q = (1/4, 1/4, 1/4)", "highest_frequency_cm-1": 210, "optical_frequencies_at_gamma_cm-1": [-23, -23, 61, 61, 79, 79, 94, 95, 108, 110, 110, 124, 124, 126, 139, 156, 184, 205, 205, 210, 210], "frequencies_at_zone_boundary_cm-1": {"Z": [-26, -26, 31, 31, 50, 50, 59, 63, 87, 87, 103, 103, 106, 106, 116, 126, 126, 143, 156, 186, 205, 205, 210, 210], "M": [-24, -24, 65, 65, 70, 70, 74, 74, 83, 83, 91, 91, 111, 111, 133, 133, 162, 162, 166, 166, 168, 168, 197, 197], "A": [-22, -22, 65, 65, 66, 66, 75, 75, 81, 81, 92, 92, 110, 110, 132, 132, 163, 163, 166, 166, 170, 170, 197, 197], "X": [53, 53, 60, 60, 75, 75, 91, 91, 98, 98, 117, 117, 118, 118, 119, 119, 135, 135, 187, 187, 191, 191, 206, 206], "R": [54, 54, 62, 62, 76, 76, 90, 90, 95, 95, 116, 116, 118, 118, 120, 120, 135, 135, 188, 188, 192, 192, 206, 206]}, "dispersion_cm-1": {"(ζ, 0, 0)": {"ζ = 0": [-23, -23, 0, 0, 0, 61, 61, 79, 79, 94, 95, 108, 110, 110, 124, 124, 126, 139, 156, 184, 205, 205, 210, 210], "ζ = 1/12*": [-24, -20, 16, 25, 26, 64, 64, 79, 80, 94, 96, 106, 109, 110, 123, 124, 128, 140, 156, 183, 205, 206, 209, 210], "ζ = 1/8*": [-24, -12, 24, 36, 39, 67, 67, 77, 81, 93, 96, 104, 109, 110, 123, 124, 129, 140, 157, 183, 205, 206, 209, 210], "ζ = 1/4*": [-15, 34, 44, 66, 67, 75, 77, 81, 85, 93, 99, 100, 107, 112, 122, 125, 135, 137, 163, 181, 204, 205, 205, 209], "ζ = 3/8*": [32, 54, 56, 65, 65, 86, 89, 93, 93, 94, 106, 108, 110, 119, 121, 124, 132, 138, 175, 183, 198, 199, 205, 207], "ζ = 1/2": [53, 53, 60, 60, 75, 75, 91, 91, 98, 98, 117, 117, 118, 118, 119, 119, 135, 135, 187, 187, 191, 191, 206, 206]}, "(ζ, ζ, 0)": {"ζ = 0": [-23, -23, 0, 0, 0, 61, 61, 79, 79, 94, 95, 108, 110, 110, 124, 124, 126, 139, 156, 184, 205, 205, 210, 210], "ζ = 1/8*": [-35, 28, 38, 42, 53, 64, 76, 76, 85, 96, 97, 103, 103, 112, 121, 128, 129, 142, 156, 181, 204, 207, 208, 209], "ζ = 1/4*": [-43, 49, 60, 62, 70, 73, 73, 87, 93, 94, 96, 104, 111, 118, 120, 125, 129, 147, 159, 175, 200, 201, 202, 205], "ζ = 3/8*": [-37, 34, 60, 70, 72, 80, 80, 81, 84, 87, 93, 94, 111, 116, 131, 131, 137, 154, 164, 170, 184, 186, 198, 199], "ζ = 1/2": [-24, -24, 65, 65, 70, 70, 74, 74, 83, 83, 91, 91, 111, 111, 133, 133, 162, 162, 166, 166, 168, 168, 197, 197]}, "(0, 0, ζ)": {"ζ = 0": [-23, -23, 0, 0, 0, 61, 61, 79, 79, 94, 95, 108, 110, 110, 124, 124, 126, 139, 156, 184, 205, 205, 210, 210], "ζ = 1/8*": [-24, -24, 11, 11, 17, 60, 60, 80, 80, 90, 99, 108, 109, 109, 124, 124, 124, 140, 156, 184, 205, 205, 210, 210], "ζ = 1/4*": [-25, -25, 20, 20, 33, 56, 56, 82, 83, 83, 102, 107, 107, 107, 121, 125, 125, 141, 156, 185, 205, 205, 210, 210], "ζ = 3/8*": [-26, -26, 27, 27, 47, 52, 52, 73, 86, 86, 104, 104, 104, 106, 118, 126, 126, 143, 156, 185, 205, 205, 210, 210], "ζ = 1/2": [-26, -26, 31, 31, 50, 50, 59, 63, 87, 87, 103, 103, 106, 106, 116, 126, 126, 143, 156, 186, 205, 205, 210, 210]}}, "density_of_states": {"bin_width_cm-1": 20, "percent_of_modes": [1, 2, 6, 14, 19, 14, 13, 4, 6, 8, 10], "percent_imaginary": 3.4}, "mean_frequency_cm-1": null, "zero_point_energy_meV_per_atom": null, "vibrational_entropy_J_per_K_mol_atoms": null, "isochoric_heat_capacity_J_per_K_mol_atoms": null}, "structure": {"origin_choice": 2, "cell": {"a": 4.331, "c": 9.403}, "sites": [["Dy", "2c", 0.25, 0.25, 0.2384], ["Ni", "2a", 0.75, 0.25, 0], ["Sb", "2b", 0.75, 0.25, 0.5], ["Sb", "2c", 0.25, 0.25, 0.8616]], "relaxed_in": "r²SCAN", "starting_structure": "a calculated one from the Materials Project"}, "ground_state": {"method": "r²SCAN", "program": "our DFT code", "energy_above_hull_meV_per_atom": 62, "magnetic_order_without_4f_moments": "none"}, "notes_on_the_results": {"notes": ["The imaginary modes weren't calculated again with more k-points, although too few can make one where the bands are steep.", "There are imaginary modes at 5 of the 7 wavevectors that were calculated. The lowest calculated mode is 42i cm⁻¹ at q = (1/4, 1/4, 1/4). It has 49% of its kinetic energy on Ni and 48% on Sb. Ni moves furthest. So the crystal, as calculated, would distort at 0 K, unless zero-point motion prevents it. Heat can make such a structure stable, which harmonic phonons can't show.", "The sums over the modes don't count as values, since they need every mode to be real. With every imaginary mode, which is 3.4% of all, taken as a real one of the same size, the sums over the zone give a mean frequency of 116 cm⁻¹, a zero-point energy of 21.5 meV per atom, and at 298 K an entropy of 43.0 and a heat capacity of 24.2 J/(K·mol of atoms)."]}, "run_times": {"this_property": ["Our DFT code, r²SCAN single point (8 atoms, 512 k-points): 26 s on 4 vCPUs (Intel Xeon).", "Our DFT code, r²SCAN single point, 30 runs: from 43 s (8 atoms, 512 k-points) to 7.0 min (32 atoms, 128 k-points) on 16 vCPUs, summing to 70 min.", "phonopy, phonon spectrum and thermal properties from given force constants (8 atoms): 1 s on 4 vCPUs (AMD EPYC).", "phonopy, phonon density of states from given force constants (8 atoms): 2 s on 4 vCPUs (AMD EPYC).", "phonopy, phonon dispersion from given force constants (8 atoms): 2 s on 4 vCPUs (AMD EPYC).", "Together these used 19 vCPU-hours."]}}